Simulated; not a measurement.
{"formula": "LaCo2Ru", "space_group": "R-3m", "property": "relaxed structure and formation energy", "method": {"name": "r²SCAN", "program": "dft", "known_error": "On magnetic metals in our tests, it missed measured formation enthalpies by 0.08 eV per atom and volumes by 2% on average. Its competing phases and elements may have used any of our builds. Put on one zero, their energies agreed within 0.13 meV per atom in nine of ten, but about one magnetic run in fifty ended in another state."}, "notes": ["A learned potential took the relaxation's first steps, and DFT finished it. No distortion of lower symmetry was looked for, except any that an order of spins or orbitals brings, so the crystal may be unstable against one.", "The hull is built from a list of measured and predicted phases of these elements, in the same method. Most of those were relaxed by a learned potential and then loosely by DFT, which in a few left the potential's cell as it was.", "In our tests the cohesive energies of 22 transition metals missed by 0.4 eV per atom on average, and a compound carries its elements' errors in proportion.", "The states at the Fermi level are averaged over about 0.1 eV.", "The formation energy is relative to double hcp La, ferromagnetic fcc Co (lower in r²SCAN than its usual form) and hcp Ru.", "Our list of phases has no other structure of this formula, so none was compared.", "r²SCAN puts the magnetic metals Cr, Fe and Co too low in energy beside many of their compounds, so one that has been made can seem unstable, most of all where that element is among its competing phases. In our tests, the formation energies of CoSb, Co₂P, Zr₂Co, HfCo₂, FeGe, FeSi and Cr₃Si lay about 0.1 to 0.2 eV per atom above measured ones, but those of Pt's alloys with Cr or Fe (CrPt₃, FePt, FePt₃ and Fe₃Pt) lay about as far below.", "r²SCAN can give a metal moments that are too large, or that the real one lacks, and can choose the wrong order."], "structure": {"cell": {"a": 4.18, "c": 15.049}, "sites": [["La", "3a", 0, 0, 0], ["Co", "6c", 0, 0, 0.1873], ["Ru", "3b", 0, 0, 0.5]], "relaxed_in": "r²SCAN", "before_relaxation": {"source": "a calculated one from the Alexandria database", "space_group": "R-3m", "cell": {"a": 4.194, "c": 14.893}, "sites": [["La", "3a", 0, 0, 0], ["Co", "6c", 0, 0, 0.1877], ["Ru", "3b", 0, 0, 0.5]]}}, "values": {"formation_energy_eV_per_atom": -0.019, "energy_above_hull_meV_per_atom": 103, "cohesive_energy_eV_per_atom": 4.94, "band_gap_eV": 0.0, "states_at_fermi_level_per_eV_per_atom": 0.78, "unenhanced_sommerfeld_coefficient_mJ_per_K2_per_mol_of_atoms": 1.83, "density_g_per_cm3": 7.83, "volume_Å3_per_atom": 18.97, "magnetic_order": "antiferromagnetic", "kind_of_order_is_decided_in_this_method": true, "net_moment_μB_per_formula_unit": 0.0, "dimensions_of_bonding": 3, "is_polar": false, "nearest_neighbours_Å": {"Co–Ru": 2.43, "La–Co": 2.82}, "neighbours": {"La": "8 Co (2 at 2.82 and 6 at 3.26 Å, the nearest two 180° apart) and 6 Ru at 3.48 Å", "Co": "3 Ru at 2.43 Å, 3 Co at 2.49 Å and 4 La (1 at 2.82 and 3 at 3.26 Å)", "Ru": "6 Co at 2.43 Å and 6 La at 3.48 Å [distorted icosahedron]"}, "lowest_mixture_of_other_formulas": [{"formula": "LaRu", "space_group": "P6_3/mmc", "share_of_atoms": 0.5, "formation_energy_eV_per_atom": -0.244, "structure_is_from": "OQMD"}, {"formula": "Co", "share_of_atoms": 0.5}], "energy_above_that_mixture_meV_per_atom": 103}, "run_times": {"relaxation_and_ground_state": ["The learned potential PET-OMat, first guess at the structure, which DFT may not use (4 atoms): 10 s on 4 vCPUs (Intel Xeon).", "r²SCAN single point, 10 runs: from 5 s (4 atoms, 675 k-points, spin-polarised, light settings) to 21 s (4 atoms, 700 k-points, spin-polarised, light settings) on 4 vCPUs, summing to 1.7 min.", "r²SCAN single point, 6 runs (8 atoms, spin-polarised): from 7 s (392 k-points, light settings) to 33 s (1,728 k-points) on 16 vCPUs (AMD EPYC), summing to 82 s.", "r²SCAN relaxation, 4 runs (spin-polarised): from 9 s (4 atoms, 675 k-points, 5 steps) to 20 s (4 atoms, 3,456 k-points, 5 steps) on 16 vCPUs (AMD EPYC), summing to 58 s.", "r²SCAN single point with band energies (8 atoms, 1,728 k-points, bands at 180 k-points, spin-polarised): 28 s on 16 vCPUs (AMD EPYC).", "Together these used 52 vCPU-minutes."]}}